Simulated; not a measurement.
{"formula": "FeAl5", "space_group": "I4/mcm", "property": "electric field gradients and quadrupole couplings", "method": {"name": "r²SCAN", "program": "dft", "known_error": "In our tests on 74 crystals, none a known magnet or with a U, 83 quadrupole couplings lay typically 10% from the measured ones, but small ones can be far off, and in four salts with nearly degenerate d orbitals Fe's Mössbauer splittings were mostly 1.6 to 3 times too large."}, "notes": ["The gradients are for atoms at rest. Vzz is the tensor's principal value of largest size. A coupling is the size of eQVzz/h, for the isotope's tabulated quadrupole moment Q (Stone, IAEA, INDC(NDS)-0833, 2021). A site's number counts its element's sites in the structure's order.", "The gradients are those of the magnetic state, whose order, uneven filling of the orbitals or slight distortion can give a site a gradient or an asymmetry that the structure's symmetry forbids. Where it makes a site's atoms differ, the largest is given. An NQR line leaves out the hyperfine field of that order, which would split it.", "The remaining notes are on the crystal's structure and ground state.", "r²SCAN puts the magnetic metals Cr, Fe and Co too low in energy beside many of their compounds, so one that has been made can seem unstable, most of all where that element is among its competing phases.", "r²SCAN can give a metal moments that are too large, or that the real one lacks, and can choose the wrong order."], "caution": "Some of these results are doubtful; see the notes after them.", "values": {"sites": {"Fe": {"Vzz_1e21_V_per_m2": 4.26, "asymmetry": 0.0}, "Al1": {"Vzz_1e21_V_per_m2": -4.35, "asymmetry": 0.0, "Vzz_axis": "along c (towards a neighbouring Fe)", "isotope": "27Al", "quadrupole_coupling_size_MHz": 15.4, "highest_NQR_line_MHz": 4.63}, "Al2": {"Vzz_1e21_V_per_m2": -1.81, "asymmetry": 0.87, "Vzz_axis": "at right angles to c", "isotope": "27Al", "quadrupole_coupling_size_MHz": 6.41, "highest_NQR_line_MHz": 1.73}}}, "structure": {"cell": {"a": 6.279, "c": 9.54}, "sites": [["Fe", "4a", 0, 0, 0.25], ["Al", "4c", 0, 0, 0], ["Al", "16l", 0.1557, 0.6557, 0.148]], "relaxed_in": "r²SCAN", "starting_structure": "a calculated one from the Alexandria database"}, "ground_state": {"method": "r²SCAN", "program": "dft", "energy_above_hull_meV_per_atom": 53, "magnetic_order": "antiferromagnetic"}, "notes_on_the_results": {"notes": ["By Löwdin's projections, Al1's p orbital along the axis of Vzz holds 0.86 electrons, and the two across it 0.68 each on average; Al2's p orbital along the axis of Vzz holds 0.78 electrons, and the two across it 0.68 each on average. These counts move charge from anions to cations, so they compare only between sites with like neighbours, and to about 0.03 electron. In our tests an imbalance of under 0.2 electron followed the gradient poorly.", "At Fe, a coarser mesh of k-points may change the gradient by up to a quarter, or by 0.04 × 10²¹ V/m² where it is small.", "Where the asymmetry is near 1, Vzz's sign and axis say little."]}, "run_times": {"this_property": ["r²SCAN single point with electric field gradients, 2 runs (24 atoms, spin-polarised): 24 s (256 k-points) and 33 s (490 k-points) on 16 vCPUs (AMD EPYC).", "r²SCAN single point (24 atoms, 256 k-points, spin-polarised): 24 s on 16 vCPUs (AMD EPYC).", "Together these used 22 vCPU-minutes."]}}